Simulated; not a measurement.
{"formula": "BSb", "space_group": "F-43m", "property": "the band gap in LAK, TASK, mTASK or HLE17, semilocal stand-ins for a hybrid", "method": {"name": "a meta-GGA made for gaps, starting from the crystal as relaxed in r²SCAN", "program": "VASP 6.6.1", "settings": {"functional": "HLE17"}, "run_in": "HLE17", "in_general": "Each meta-GGA is self-consistent on the ground state's structure and magnetic order, without spin–orbit coupling. Against measured gaps, our mean signed errors for s–p semiconductors and for insulators over 4.5 eV were: TASK +0.1 and −0.5 eV, mTASK +0.4 and +0.5, LAK −0.2 and −2.4, HLE17 −0.3 and −1.7, and r²SCAN −0.6 and −2.5. All were low for oxides with empty d shells, and TASK averaged −0.7 in oxides and fluorides. VASP gives the levels, and our own scripts find the band edges. Any check in GPAW calls Libxc through a wrapper of our own for LAK and HLE17, and makes some of its PAW files afresh.", "caveats": ["HLE17's authors scaled its exchange and correlation empirically, partly to match semiconductors' measured band gaps, and this crystal may have been among those used."]}, "values": {"band_gap_in_HLE17_in_eV": 1.33, "excess_of_the_least_direct_gap_over_the_band_gap_in_HLE17_in_eV": 0.96}, "structure": {"cell": {"a": 5.248}, "sites": [["B", "4a", 0, 0, 0], ["Sb", "4c", 0.25, 0.25, 0.25]], "relaxed_in": "r²SCAN", "starting_structure": "a calculated one from the Materials Project"}, "notes_on_the_results": {"notes": ["Band gap in HLE17, by VASP, on the structure that r²SCAN gave: 1.33 eV, indirect, from Γ to a point near k = (0.91, 0, 0). The least direct gap is 2.29 eV, at Γ. Here k is in the reciprocal axes of the conventional cell.", "Band gap in r²SCAN itself, by our DFT code in the ground state: 0.86 eV, indirect, from Γ to X."]}, "run_times": {"this_calculation": ["VASP, HLE17 ground state and band-edge search (2 atoms, 8×8×8 k-mesh): 42 s on 16 vCPUs (AMD EPYC)."]}}